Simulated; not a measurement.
{"formula": "AgInSeS", "space_group": "Cc", "property": "spontaneous polarisation and its reversal", "method": {"name": "r²SCAN+rVV10, with a search for a non-polar structure from which the Berry phase could be followed, at 0 K", "program": "The DFT code, with our own scripts for that search", "known_error": "The error of these figures isn't known, since our tests against measurement counted no such run."}, "notes": ["Of four far references that were found, DFT was given only the two that a learned potential, PET-OMat, chose after relaxing each itself. No value here is the potential's.", "References were sought only in the crystal's primitive cell. An antipolar order that needs a larger cell wasn't tried, and could lie far lower, even below the crystal.", "The search can miss a real ferroelectric, as in our tests it did NaNO₂, which reverses by turning its groups.", "The remaining notes are on the crystal's structure and ground state.", "r²SCAN+rVV10 puts Cu's and Ag's filled d levels too high, so such a compound's gap is typically 0.6 to 1.1 eV too narrow, and can close."], "caution": "Some of these results are doubtful; see the notes after them.", "structure": {"cell": {"a": 8.453, "b": 8.481, "c": 7.111, "beta": 126.01}, "sites": [["Ag", "4a", 0, 0.1519, 0], ["In", "4a", 0.0113, 0.3753, 0.504], ["Se", "4a", 0.1328, 0.1187, 0.746], ["S", "4a", 0.1329, 0.3884, 0.2602]], "relaxed_in": "r²SCAN+rVV10", "starting_structure": "a calculated one from the Open Quantum Materials Database"}, "values": {"spontaneous_polarisation_μC_per_cm2": null, "switching_barrier_upper_bound_meV_per_atom": null, "polar_well_depth_upper_bound_meV_per_atom": null, "ideal_switching_field_upper_bound_MV_per_cm": null}, "ground_state": {"method": "r²SCAN+rVV10", "program": "dft", "energy_above_hull_meV_per_atom": 5, "magnetic_order": "none"}, "notes_on_the_results": {"notes": ["This run failed a check, so its figures are only in these notes, as calculated, and aren't given as values. The non-polar structure that was found is so distant that, without a firm path to it, it says little of the polar well.", "No polarisation or barrier is given. The reference is a non-polar structure halfway to the reversed crystal, but it has no gap, or one under 0.15 eV, in r²SCAN+rVV10 (whose gaps are usually too narrow). Each atom is taken straight to a nearby place of its kind in the reversed copy, so routes on which a group turns far, and most on which layers slide, aren't tried.", "Relaxed with its symmetry held, the reference has space group C2/c, and came out 350 meV per atom above the crystal.", "With its own axes and origin, it has a = 7.769 Å, b = 7.248 Å, c = 7.548 Å and beta = 117.62°, with Ag at 4e (0, 0.2576, 0.25), In at 4e (0, 0.7363, 0.25), Se at 4a (0, 0, 0) and S at 4b (0, 0.5, 0).", "Another reference, in space group C2/c, lies 363 meV per atom above the crystal. It gives no polarisation, since it has no gap, or one under 0.15 eV, in r²SCAN+rVV10 (whose gaps are usually too narrow).", "The reference lies so high that it says little of how firmly the crystal is polar, and no depth is given for the polar well.", "The search found only far references, which take a large shear, or a shift of over 1.2 Å for some atom or 0.56 Å as a root mean square. A real crystal may well not switch by so long a route."]}, "run_times": {"this_property": ["The learned potential PET-OMat, screening of polarisation-switching paths (8 atoms, 4 paths): 20 s on 4 vCPUs (AMD EPYC).", "r²SCAN+rVV10 relaxation, 6 runs (8 atoms): from 14 s (100 k-points, 12 steps) to 45 s (512 k-points, 9 steps) on 16 vCPUs, summing to 2.7 min.", "Together these used 45 vCPU-minutes."]}}